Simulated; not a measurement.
{"formula": "La2Mg3Sn4", "space_group": "Cmce", "property": "optical response and colour of a metal", "method": {"name": "r²SCAN", "program": "dft", "known_error": "In our tests on 21 metals, its reflectance near 633 nm missed the measured one by 4 percentage points in the median, but by 19 to 28 in copper, TiN and AuAl₂, and in an earlier test by 38 in VN."}, "notes": ["The spectrum is that of independent particles, without local fields or spin–orbit coupling. The free electrons' damping isn't calculated, but taken as 0.1 eV. The transitions between bands are smeared by 0.1 eV, and their lifetimes, which would smooth peaks and dips, are left out.", "A reflectance is a flat surface's at normal incidence, and the colour is that of its mirror reflection in daylight. They and ε are means over polarisations. The film is free-standing and has that mean ε, and the sunlight is AM1.5G. The sphere is far smaller than the wavelength, and a value for a range is a mean over photon energy.", "r²SCAN misplaces the f levels of La, so the transitions from or to them are unreliable.", "The lowest plasmon is taken as the first energy at which ε₁ rises through zero with an ε₂ under 2, or under 5 if that zero is sharp. The strongest peak of energy loss can lie far higher. Over 8 eV ε₁ often grazes zero, so the plasmon can be many eV wide, and another zero could have counted. Its energy hasn't been tested against measurement."], "structure": {"cell": {"a": 6.489, "b": 16.924, "c": 8.721}, "sites": [["La", "8f", 0, 0.1147, 0.4171], ["Mg", "4a", 0, 0, 0], ["Mg", "8e", 0.25, 0.286, 0.25], ["Sn", "8e", 0.25, 0.4542, 0.25], ["Sn", "8f", 0, 0.1858, 0.0501]], "relaxed_in": "r²SCAN", "starting_structure": "a calculated one from the Alexandria database"}, "values": {"unscreened_plasma_energy_of_free_electrons_eV": 3.43, "least_unscreened_plasma_energy_over_polarisations_eV": 2.3, "polarisation_of_plasmon_and_onset": "along a", "lowest_plasmon_eV": 12.68, "interband_onset_eV": null, "reflectance_percent": {"450 nm": 53, "550 nm": 55, "633 nm": 56, "650 nm": 56}, "permittivity_at_633_nm": {"ε1": -1.5, "ε2": 21}, "interband_ε2": {"0.5 eV": 61, "0.75 eV": 30, "1 eV": 28, "1.25 eV": 26, "1.5 eV": 24, "2 eV": 20, "3 eV": 15, "5 eV": 6.5}, "plasmonic_quality_−ε1/ε2_at_633_nm": 0.07, "colour_CIELAB": {"L*": 79, "a*": -1, "b*": 1, "C*": 1}, "sunlight_absorbed_by_an_opaque_piece_percent": 41, "daylight_through_a_10_nm_film_percent": 22, "width_of_hyperbolic_range_eV": 0.0, "absorption_of_a_small_sphere_in_water_um2_per_um3": {"400 to 700 nm": 15, "700 to 1350 nm": 5.1}, "mean_interband_ε2_from_800_to_2500_nm": 30}, "ground_state": {"method": "r²SCAN", "program": "dft", "energy_above_hull_meV_per_atom": 33, "magnetic_order": "none"}, "notes_on_the_results": {"notes": ["The free electrons' plasma energy is 3.43 eV (4.5 along a, 2.3 along b and 3.1 along c). The plasmon is given for light polarised along a, where the crystal conducts best. With the transitions between bands, the lowest plasmon lies at 12.68 eV, where that polarisation's ε₁ rises through zero and ε₂, with the free electrons' part, is 0.20.", "For light polarised along a, the ε₂ of the transitions between bands is already over 1 at 0.3 eV, the lowest energy that is looked at, so no onset is given. A clear window, in which it stays under 1 just above the plasmon, is looked for only where the plasmon lies under 5 eV.", "At 633 nm, by axis, ε is −2.7 + 16i along a, −4.2 + 26i along b and 2.3 + 21i along c. Depending on the polarisation, it reflects 54% along a, 61% along b and 53% along c, a contrast of 8 points.", "The absorption of a small sphere of it in water has no strong, clear peak between 0.5 and 5 eV, but rises to 77 μm² per μm³ by 5 eV. The sphere's plasmon needs ε₁ near −3.5 and a small ε₂.", "From 0.74 eV to 2.22 eV, ε₁ is negative for one polarisation and positive for another. But to count as hyperbolic it has to be larger in size than ε₂ in both, and no such range is 0.05 eV wide. Within that stretch it comes nearest at 1.16 eV, where ε is −14 + 26i along a, 13 + 25i along b and −0.31 + 30i along c."]}, "run_times": {"this_property": ["r²SCAN single point with independent-particle optics (18 atoms, 144 k-points, 289 bands, k·p interpolation between the k-points): 92 s on 16 vCPUs (AMD EPYC)."]}}